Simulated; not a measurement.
{"formula": "Mg2Pd3Au4", "space_group": "C2/m", "property": "Bader charges", "method": {"name": "r²SCAN, with Bader's analysis of the density", "program": "our DFT code", "known_error": "In our tests on over 100 crystals, our DFT code's and VASP's mean charges of an element differed by 0.01 e in the median, and by about 0.3 e at most, in perchlorates, where our DFT code's match a calculation with all the electrons."}, "notes": ["Sites are numbered by element in the order of the structure's list, and are given only where an element's atoms differ by 0.05 e or more.", "A Bader charge is not an oxidation state: in a salt it's usually smaller, and in an alloy it also counts how the atoms share the space.", "Our own script averages the atoms' charges, and gives any maximum of the density on a bond between two like atoms of a non-metal or metalloid to those atoms.", "Electrons between the atoms, as in an electride, count as an atom's unless the density has a maximum there.", "The values leave out spin–orbit coupling."], "structure": {"cell": {"a": 12.259, "b": 3.976, "c": 6.376, "beta": 108.76}, "sites": [["Mg", "4i", 0.3454, 0, 0.0058], ["Pd", "2a", 0, 0, 0], ["Pd", "4i", 0.1144, 0, 0.6757], ["Au", "4i", 0.2224, 0, 0.3169], ["Au", "4i", 0.4445, 0, 0.6651]], "relaxed_in": "r²SCAN", "starting_structure": "a calculated one from the Alexandria database"}, "values": {"mean_charges_e": {"Mg": 1.62, "Pd": -0.4, "Au": -0.51}, "charges_of_unlike_sites_e": {"Au1": -0.62, "Au2": -0.41}, "mean_basin_volumes_Å3": {"Mg": 5.5, "Pd": 18.3, "Au": 20.3}}, "ground_state": {"method": "r²SCAN", "program": "our DFT code", "energy_above_hull_meV_per_atom": 64, "magnetic_order": "none"}, "run_times": {"this_property": ["Our DFT code, r²SCAN single point with Bader charges (9 atoms, 640 k-points): 14 s on 16 vCPUs (Intel Xeon)."]}}